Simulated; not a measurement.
{"formula": "C15H12ClN3O", "space_group": "P-1", "property": "band gap under pressure", "method": {"name": "r²SCAN+rVV10, from cells of slightly less and more volume with the shape and atoms relaxed, at 0 K", "program": "dft", "known_error": "In our tests of r²SCAN on nine mostly stiff crystals without moments, the gap's dE/d ln V was on average 1.0 eV from the measured one and its dE/dP 7 meV per GPa, though a soft crystal's error per GPa can be many times that."}, "notes": ["Its molecules, chains or layers are only weakly bound to one another, so the modulus, and any slope per GPa, is rough.", "The remaining notes are on the crystal's structure and ground state.", "In a crystal of molecules, the gap in r²SCAN+rVV10 was typically 35 to 45% narrower than by G₀W₀ in our tests."], "caution": "Some of these results are doubtful; see the notes after them.", "values": {"gap_slope_with_pressure_meV_per_GPa": -75.1, "gap_slope_with_log_volume_eV": 0.94, "least_direct_gap_slope_with_log_volume_eV": 0.95, "hydrostatic_bulk_modulus_GPa": 12.5}, "structure": {"cell": {"a": 7.097, "b": 7.893, "c": 11.275, "alpha": 93.77, "beta": 96.55, "gamma": 101.77}, "sites": [["C", "2i", 0.0268, 0.3182, 0.2258], ["C", "2i", 0.0541, 0.8119, 0.691], ["C", "2i", 0.1307, 0.4879, 0.2962], ["C", "2i", 0.1269, 0.9961, 0.7408], ["C", "2i", 0.1299, 0.051, 0.8614], ["C", "2i", 0.1929, 0.1166, 0.6616], ["C", "2i", 0.1971, 0.2253, 0.9021], ["C", "2i", 0.2625, 0.2887, 0.7046], ["C", "2i", 0.2652, 0.3459, 0.8243], ["C", "2i", 0.2786, 0.7905, 0.2502], ["C", "2i", 0.3041, 0.8937, 0.3587], ["C", "2i", 0.3298, 0.8568, 0.1429], ["C", "2i", 0.3845, 0.068, 0.3547], ["C", "2i", 0.4095, 0.0338, 0.1408], ["C", "2i", 0.4358, 0.1366, 0.2477], ["H", "2i", 0.0343, 0.5412, 0.3499], ["H", "2i", 0.091, 0.6649, 0.8414], ["H", "2i", 0.0828, 0.9577, 0.9239], ["H", "2i", 0.1265, 0.264, 0.1754], ["H", "2i", 0.1864, 0.0742, 0.5678], ["H", "2i", 0.1982, 0.2711, 0.9948], ["H", "2i", 0.2511, 0.4662, 0.3586], ["H", "2i", 0.2603, 0.8414, 0.4402], ["H", "2i", 0.3199, 0.4813, 0.8572], ["H", "2i", 0.4092, 0.1554, 0.436], ["H", "2i", 0.4512, 0.0892, 0.06], ["H", "2i", 0.4989, 0.274, 0.2501], ["O", "2i", 0.059, 0.7679, 0.5857], ["N", "2i", 0.2073, 0.6182, 0.2186], ["N", "2i", 0.2151, 0.5806, 0.101], ["N", "2i", 0.2873, 0.7219, 0.0542], ["Cl", "2i", 0.3481, 0.437, 0.6052]], "relaxed_in": "r²SCAN+rVV10", "starting_structure": "a measured one from the Crystallography Open Database"}, "ground_state": {"method": "r²SCAN+rVV10", "program": "dft", "energy_above_hull_meV_per_atom": 285, "band_gap_eV": 3.05, "magnetic_order": "none"}, "notes_on_the_results": {"notes": ["With 2% less and more volume (steps of 0.02 in ln V), and the shape and atoms relaxed, the pressure changes by +0.27 and −0.23 GPa, which is a bulk modulus of 12.5 GPa. Each 1% of volume changes a by 0.59%, b by 0.17% and c by 0.24%, and the angles too.", "The r²SCAN+rVV10 gap changes by −19 meV when squeezed and by +19 meV when stretched, so dE/d ln V is 0.94 eV and dE/dP is −75.1 meV per GPa.", "The gap stays direct, so the least direct gap has nearly the same slope.", "A slope of under 1 eV in the volume is within the method's error, so even its sign is unsure.", "The remaining notes are on the crystal's structure and ground state.", "Its volume ends 7% smaller than in the measured structure from which it began. The calculation leaves out thermal and zero-point expansion."]}, "run_times": {"this_property": ["r²SCAN+rVV10 relaxation in a fixed cell, 11 runs (64 atoms, 72 k-points): from 36 s (1 step) to 11 min (11 steps) on 16 vCPUs (Intel Xeon), summing to 27 min.", "r²SCAN+rVV10 single point with band energies, 3 runs (64 atoms, 18 k-points, bands at 51 k-points): 26 to 31 s each on 16 vCPUs (Intel Xeon), summing to 84 s.", "Together these used 7.5 vCPU-hours."]}}